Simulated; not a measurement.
{"formula": "LiNdTiO4", "space_group": "P4/nmm", "property": "electric field gradients and quadrupole couplings", "method": {"name": "r²SCAN", "program": "our DFT code", "known_error": "In our tests on 74 crystals, 83 quadrupole couplings of various elements lay typically 10% from the measured ones, and within 25% four times in five, though small ones can be far off."}, "notes": ["The gradients are for atoms at rest. Vzz is the tensor's principal value of largest size. A coupling is the size of eQVzz/h, for the isotope's tabulated quadrupole moment Q (Stone, IAEA, INDC(NDS)-0833, 2021). A site's number counts its element's sites in the structure's order.", "Any hyperfine field from the 4f moments of Nd is left out.", "The remaining notes are on the crystal's structure and ground state.", "Nd is calculated as trivalent, with its 4f electrons held in the core, so their moment and levels are left out. Its PAW file is pslibrary's, regenerated with an added f projector that was set by agreement with VASP.", "The gap in r²SCAN is usually too narrow, but the 4f levels that are left out, above all Pr's and Tb's, can really lie inside a wide gap, and make the real one narrower still."], "caution": "Some of these results are doubtful; see the notes after them.", "structure": {"origin_choice": 2, "cell": {"a": 3.712, "c": 12.152}, "sites": [["Li", "2a", 0.75, 0.25, 0], ["Nd", "2c", 0.25, 0.25, 0.3833], ["Ti", "2c", 0.25, 0.25, 0.7925], ["O", "2c", 0.25, 0.25, 0.576], ["O", "2c", 0.25, 0.25, 0.939], ["O", "4f", 0.75, 0.25, 0.2485]], "relaxed_in": "r²SCAN", "starting_structure": "a calculated one from the Materials Project"}, "values": {"sites": {"Li": {"Vzz_1e21_V_per_m2": 0.191, "asymmetry": 0.0, "isotope": "7Li", "quadrupole_coupling_size_MHz": 0.185, "highest_NQR_line_MHz": 0.092}, "Nd": {"Vzz_1e21_V_per_m2": null}, "Ti": {"Vzz_1e21_V_per_m2": 3.04, "asymmetry": 0.0, "Vzz_axis": "along c (towards a neighbouring O)", "isotope": "49Ti", "quadrupole_coupling_size_MHz": 18.2, "highest_NQR_line_MHz": 3.89}, "O1": {"Vzz_1e21_V_per_m2": -2.14, "asymmetry": 0.0, "isotope": "17O", "quadrupole_coupling_size_MHz": 1.33, "highest_NQR_line_MHz": 0.398}, "O2": {"Vzz_1e21_V_per_m2": -0.29, "asymmetry": 0.0, "isotope": "17O", "quadrupole_coupling_size_MHz": 0.182, "highest_NQR_line_MHz": 0.054}, "O3": {"Vzz_1e21_V_per_m2": 2.48, "asymmetry": 0.86, "isotope": "17O", "quadrupole_coupling_size_MHz": 1.54, "highest_NQR_line_MHz": 0.415}}}, "ground_state": {"method": "r²SCAN", "program": "our DFT code", "energy_above_hull_meV_per_atom": 14, "magnetic_order_without_4f_moments": "none"}, "notes_on_the_results": {"notes": ["In 10²¹ V/m², Vzz comes out as −15.3 (asymmetry 0.00) at Nd. That isn't given as a value, since the 4f electrons are frozen as a round shell, which leaves out their own gradient.", "Where the asymmetry is near 1, Vzz's sign and axis say little."]}, "run_times": {"this_property": ["Our DFT code, r²SCAN single point with electric field gradients (14 atoms, 256 k-points): 11 s on 4 vCPUs (AMD EPYC)."]}}